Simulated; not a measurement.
{"formula": "Hf2TaAu", "space_group": "P4/mmm", "property": "electric field gradients and quadrupole couplings", "method": {"name": "r²SCAN", "program": "dft", "known_error": "These runs use's own PAW data, which differ from the ground state's."}, "notes": ["The gradients are for atoms at rest. Vzz is the tensor's principal value of largest size. A coupling is the size of eQVzz/h, for the isotope's tabulated quadrupole moment Q (Stone, IAEA, INDC(NDS)-0833, 2021).", "Spin–orbit coupling is left out, which can move the gradients at and beside Hf, Ta and Au. In our tests it moved some heavy elements' by next to nothing, and Bi's in Bi₂Se₃ by over half."], "caution": "Some of these results are doubtful; see the notes after them.", "values": {"sites": {"Hf": {"Vzz_1e21_V_per_m2": 4.3, "asymmetry": 0.0, "isotope": "177Hf", "quadrupole_coupling_size_MHz": 350, "highest_NQR_line_MHz": 75.0}, "Ta": {"Vzz_1e21_V_per_m2": 29.0, "asymmetry": 0.0, "isotope": "181Ta", "quadrupole_coupling_size_MHz": 2226, "highest_NQR_line_MHz": 477}, "Au": {"Vzz_1e21_V_per_m2": -24.5, "asymmetry": 0.0, "Vzz_axis": "along c", "isotope": "197Au", "quadrupole_coupling_size_MHz": 324, "highest_NQR_line_MHz": 162}}}, "structure": {"cell": {"a": 3.31, "c": 7.174}, "sites": [["Hf", "2g", 0, 0, 0.2478], ["Ta", "1c", 0.5, 0.5, 0], ["Au", "1d", 0.5, 0.5, 0.5]], "relaxed_in": "r²SCAN", "starting_structure": "a calculated one from the Alexandria database"}, "ground_state": {"method": "r²SCAN", "program": "dft", "energy_above_hull_meV_per_atom": 95, "magnetic_order": "none"}, "notes_on_the_results": {"notes": ["By Löwdin's projections in the DFT code, Au's d orbitals hold 9.52 electrons, and dxy + dx²−y² − (dxz + dyz)/2 − dz² is +0.01, with z along the axis of Vzz. These counts move charge from anions to cations, so they compare only between sites with like neighbours, and to about 0.03 electron. A positive imbalance makes Vzz more positive, but uneven p orbitals, which aren't counted, often outweigh it.", "The gradient at Au is less sure than the known error says. Those of linear gold(I) were 11 to 38% too small, and those of square-planar gold(III) up to 1.9 mm/s off, most of all where the measured one is near zero.", "At Hf and Ta, a coarser mesh of k-points may change the gradient by up to a quarter, or by 0.04 × 10²¹ V/m² where it is small."]}, "run_times": {"this_property": ["r²SCAN single point with electric field gradients (4 atoms, 12,672 k-points): 2.6 min on 4 vCPUs (Intel Xeon).", "r²SCAN single point with electric field gradients on a coarser k-mesh as a check (4 atoms, 5,054 k-points): 63 s on 4 vCPUs (Intel Xeon).", "r²SCAN single point (4 atoms, 2,700 k-points): 14 s on 4 vCPUs (AMD EPYC).", "Together these used 15 vCPU-minutes."]}}